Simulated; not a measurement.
{"formula": "Mg3HgS4", "space_group": "P-43m", "property": "electric field gradients and quadrupole couplings", "method": {"name": "r²SCAN", "program": "dft", "known_error": "In our tests on 74 crystals, 83 quadrupole couplings of various elements lay typically 10% from the measured ones, and within 25% four times in five, though small ones can be far off."}, "notes": ["The gradients are for atoms at rest. Vzz is the tensor's principal value of largest size. A coupling is the size of eQVzz/h, for the isotope's tabulated quadrupole moment Q (Stone, IAEA, INDC(NDS)-0833, 2021).", "Spin–orbit coupling is left out, which can move the gradients at and beside Hg. In our tests it moved some heavy elements' by next to nothing, and Bi's in Bi₂Se₃ by over half.", "The remaining notes are on the crystal's structure and ground state.", "The gap in r²SCAN is typically 20 to 30% too narrow, by our tests."], "structure": {"cell": {"a": 5.724}, "sites": [["Mg", "3c", 0, 0.5, 0.5], ["Hg", "1a", 0, 0, 0], ["S", "4e", 0.2587, 0.2587, 0.2587]], "relaxed_in": "r²SCAN", "starting_structure": "a calculated one, made by putting other elements into a structure from the Materials Project or the Crystallography Open Database and relaxing it with the learned potential PET-OMat"}, "values": {"sites": {"Mg": {"Vzz_1e21_V_per_m2": -0.36, "asymmetry": 0.0, "Vzz_axis": "along ⟨100⟩", "isotope": "25Mg", "quadrupole_coupling_size_MHz": 1.74, "highest_NQR_line_MHz": 0.521}, "Hg": {"Vzz_1e21_V_per_m2": 0.0}, "S": {"Vzz_1e21_V_per_m2": 5.79, "asymmetry": 0.0, "isotope": "33S", "quadrupole_coupling_size_MHz": 9.72, "highest_NQR_line_MHz": 4.86}}}, "ground_state": {"method": "r²SCAN", "program": "dft", "energy_above_hull_meV_per_atom": 34, "magnetic_order": "none"}, "notes_on_the_results": {"notes": ["Among the atoms of Mg, Vzz lies along 3 different directions."]}, "run_times": {"this_property": ["r²SCAN single point with electric field gradients (8 atoms, 256 k-points): 4 s on 4 vCPUs (AMD EPYC)."]}}